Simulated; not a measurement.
{"formula": "Ti4GaAlO2", "space_group": "P-6m2", "property": "electric field gradients and quadrupole couplings", "method": {"name": "r²SCAN", "program": "dft", "known_error": "In our tests on 74 crystals, 83 quadrupole couplings of various elements lay typically 10% from the measured ones, and within 25% four times in five, though small ones can be far off."}, "notes": ["The gradients are for atoms at rest. Vzz is the tensor's principal value of largest size. A coupling is the size of eQVzz/h, for the isotope's tabulated quadrupole moment Q (Stone, IAEA, INDC(NDS)-0833, 2021). A site's number counts its element's sites in the structure's order."], "caution": "Some of these results are doubtful; see the notes after them.", "structure": {"cell": {"a": 2.899, "c": 14.018}, "sites": [["Ti", "2g", 0, 0, 0.3426], ["Ti", "2h", "1/3", "2/3", 0.1543], ["Ga", "1a", 0, 0, 0], ["Al", "1d", "1/3", "2/3", 0.5], ["O", "2i", "2/3", "1/3", 0.2483]], "relaxed_in": "r²SCAN", "starting_structure": "a calculated one from the Open Quantum Materials Database"}, "values": {"sites": {"Ti1": {"Vzz_1e21_V_per_m2": 1.17, "asymmetry": 0.0, "isotope": "49Ti", "quadrupole_coupling_size_MHz": 7.01, "highest_NQR_line_MHz": 1.5}, "Ti2": {"Vzz_1e21_V_per_m2": 0.76, "asymmetry": 0.0, "isotope": "49Ti", "quadrupole_coupling_size_MHz": 4.56, "highest_NQR_line_MHz": 0.976}, "Ga": {"Vzz_1e21_V_per_m2": -13.3, "asymmetry": 0.0, "isotope": "69Ga", "quadrupole_coupling_size_MHz": 55.2, "highest_NQR_line_MHz": 27.6}, "Al": {"Vzz_1e21_V_per_m2": -3.69, "asymmetry": 0.0, "Vzz_axis": "along c", "isotope": "27Al", "quadrupole_coupling_size_MHz": 13.1, "highest_NQR_line_MHz": 3.92}, "O": {"Vzz_1e21_V_per_m2": -0.37, "asymmetry": 0.0, "isotope": "17O", "quadrupole_coupling_size_MHz": 0.229, "highest_NQR_line_MHz": 0.069}}}, "ground_state": {"method": "r²SCAN", "program": "dft", "energy_above_hull_meV_per_atom": 86, "magnetic_order": "none"}, "notes_on_the_results": {"notes": ["By Löwdin's projections, Al's p orbital along the axis of Vzz holds 1.03 electrons, and the two across it 0.70 each on average. These counts move charge from anions to cations, so they compare only between sites with like neighbours, and to about 0.03 electron. In our tests such counts followed large changes of a gradient, but not always those of about 10%.", "At Ti1, Ti2, Ga and O, a coarser mesh of k-points may change the gradient by up to a quarter, or by 0.04 × 10²¹ V/m² where it is small."]}, "run_times": {"this_property": ["r²SCAN single point with electric field gradients (8 atoms, 4,704 k-points): 18 s on 16 vCPUs (AMD EPYC).", "r²SCAN single point with electric field gradients (8 atoms, 2,420 k-points): 25 s on 4 vCPUs (AMD EPYC).", "r²SCAN single point (8 atoms, 1,156 k-points): 24 s on 4 vCPUs (AMD EPYC).", "Together these used 8.1 vCPU-minutes."]}}